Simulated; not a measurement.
{"formula": "ZnGeO3", "space_group": "C2/c", "property": "phonon spectrum", "method": {"name": "harmonic phonons by finite displacements in r²SCAN", "program": "The DFT code for the forces and phonopy 4.13 for the interpolation, with our own scripts for the force constants and sums", "known_error": "In our tests of r²SCAN on insulators without moments, the highest optical frequency at Γ, without any longitudinal shift, was typically 1.3% from the measured one (91 crystals) and the entropy at 298 K 1.2% (62), with nine in ten within about 6 and 4%, but one soft polar mode was 30% too low."}, "notes": ["The force constants are from frozen waves at 6 distinct wavevectors, on a superlattice that is at least 10 Å across.", "The LO–TO splitting is from Born charges and ε∞ found by perturbation theory with r²SCAN.", "The optical frequencies at Γ are without the shift of the longitudinal modes.", "The sums over the modes are given whether or not the crystal survives to each temperature, and leave out anharmonicity and thermal expansion.", "An instability between the calculated wavevectors could be missed, as could a weak one to a uniform strain.", "The Debye temperature is that of a Debye spectrum with the same mean frequency, and can lie far from the usual one, which rests on the sound waves.", "The dispersion's lines are in the reciprocal axes of the conventional cell, and run from Γ up to the wave that doubles the primitive cell. A point with * is interpolated, which is least sure for the lowest branches, and can make a real mode imaginary. At ζ = 0 the longitudinal modes have their shift for that direction.", "Wavevectors q are in the reciprocal axes of the conventional cell.", "The remaining notes are on the crystal's structure and ground state.", "The gap in r²SCAN is typically 20 to 30% too narrow, by our tests."], "caution": "The crystal's structure or ground state is in some doubt; see the notes after the results.", "structure": {"cell": {"a": 9.75, "b": 9.071, "c": 5.186, "beta": 102.93}, "sites": [["Zn", "4e", 0, 0.0948, 0.25], ["Zn", "4e", 0, 0.7357, 0.25], ["Ge", "8f", 0.1997, 0.4074, 0.2804], ["O", "8f", 0.1165, 0.0895, 0.6337], ["O", "8f", 0.117, 0.2567, 0.1129], ["O", "8f", 0.1411, 0.4332, 0.5813]], "relaxed_in": "r²SCAN", "starting_structure": "a calculated one from the Alexandria database"}, "values": {"has_imaginary_modes": false, "highest_frequency_cm-1": 879, "optical_frequencies_at_gamma_cm-1": [93, 102, 110, 111, 122, 127, 135, 140, 146, 153, 166, 183, 189, 206, 210, 220, 224, 235, 237, 247, 255, 269, 270, 280, 288, 298, 304, 310, 318, 346, 350, 359, 366, 385, 387, 404, 415, 448, 450, 469, 470, 526, 550, 570, 576, 705, 709, 717, 717, 724, 764, 784, 793, 816, 818, 827, 828], "highest_longitudinal_frequency_at_gamma_cm-1": 864, "frequencies_at_zone_boundary_cm-1": {"q = (1/2, 1/2, 0)": [57, 67, 69, 85, 110, 112, 114, 124, 132, 136, 138, 147, 158, 162, 179, 195, 200, 212, 217, 221, 224, 233, 250, 258, 272, 272, 288, 291, 297, 310, 316, 332, 340, 351, 375, 375, 381, 396, 408, 418, 454, 454, 461, 476, 533, 552, 566, 587, 712, 716, 717, 717, 761, 765, 780, 803, 812, 817, 823, 868], "q = (1, 0, 0)": [70, 79, 87, 89, 90, 105, 117, 125, 136, 136, 136, 142, 175, 177, 181, 181, 190, 202, 207, 211, 215, 233, 236, 270, 271, 282, 285, 293, 318, 320, 320, 326, 345, 352, 353, 379, 383, 390, 399, 423, 444, 452, 472, 482, 521, 557, 559, 592, 716, 717, 723, 724, 746, 762, 793, 795, 811, 812, 815, 879], "q = (0, 0, 1/2)": [76, 76, 96, 96, 110, 110, 122, 122, 146, 146, 151, 151, 167, 167, 192, 192, 197, 197, 218, 218, 228, 228, 237, 237, 259, 259, 277, 277, 294, 294, 319, 319, 349, 349, 356, 356, 408, 408, 424, 424, 448, 448, 482, 482, 558, 558, 569, 569, 704, 704, 730, 730, 776, 776, 788, 788, 818, 818, 834, 834], "q = (1/2, 1/2, 1/2)": [85, 90, 99, 101, 113, 119, 123, 129, 131, 132, 148, 153, 164, 168, 185, 185, 203, 204, 217, 218, 220, 233, 234, 237, 250, 269, 287, 292, 299, 306, 312, 328, 336, 338, 352, 368, 396, 398, 409, 439, 445, 448, 463, 496, 551, 558, 572, 579, 702, 707, 726, 745, 758, 768, 786, 794, 815, 825, 827, 839], "q = (1, 0, 1/2)": [89, 89, 105, 105, 114, 114, 120, 120, 134, 134, 152, 152, 158, 158, 173, 173, 206, 206, 212, 212, 234, 234, 249, 249, 263, 263, 294, 294, 304, 304, 308, 308, 335, 335, 360, 360, 397, 397, 426, 426, 433, 433, 486, 486, 551, 551, 579, 579, 703, 703, 730, 730, 766, 766, 792, 792, 819, 819, 832, 832]}, "dispersion_cm-1": {"(ζ, 0, 0)": {"ζ = 0": [0, 0, 0, 93, 102, 111, 112, 122, 127, 138, 140, 146, 153, 166, 183, 203, 206, 218, 224, 231, 235, 237, 255, 269, 270, 280, 288, 288, 303, 304, 310, 318, 346, 350, 359, 371, 385, 387, 404, 415, 450, 452, 469, 470, 546, 550, 570, 576, 705, 709, 717, 717, 764, 784, 793, 801, 816, 827, 828, 850], "ζ = 1/2*": [44, 53, 84, 92, 105, 110, 115, 122, 126, 134, 135, 142, 147, 176, 189, 192, 195, 213, 213, 225, 229, 234, 247, 265, 269, 284, 289, 295, 307, 312, 316, 320, 345, 349, 357, 378, 386, 387, 401, 419, 446, 457, 460, 480, 536, 554, 563, 586, 712, 716, 717, 717, 760, 772, 794, 799, 814, 815, 820, 868], "ζ = 1": [70, 79, 87, 89, 90, 105, 117, 125, 136, 136, 136, 142, 175, 177, 181, 181, 190, 202, 207, 211, 215, 233, 236, 270, 271, 282, 285, 293, 318, 320, 320, 326, 345, 352, 353, 379, 383, 390, 399, 423, 444, 452, 472, 482, 521, 557, 559, 592, 716, 717, 723, 724, 746, 762, 793, 795, 811, 812, 815, 879]}, "(0, ζ, 0)": {"ζ = 0": [0, 0, 0, 93, 102, 110, 111, 122, 127, 135, 140, 153, 166, 171, 183, 189, 206, 210, 220, 224, 237, 239, 247, 260, 270, 270, 280, 288, 298, 304, 310, 318, 346, 359, 366, 385, 387, 393, 415, 448, 449, 450, 469, 478, 526, 550, 570, 589, 709, 717, 717, 725, 730, 764, 784, 803, 816, 819, 827, 864], "ζ = 1/2*": [42, 67, 88, 93, 99, 103, 113, 114, 121, 133, 137, 155, 165, 174, 182, 195, 202, 204, 212, 218, 222, 237, 241, 267, 269, 276, 285, 286, 301, 304, 320, 330, 348, 348, 370, 379, 383, 390, 418, 418, 450, 460, 470, 477, 523, 554, 566, 590, 716, 717, 717, 727, 729, 775, 778, 802, 811, 818, 821, 872], "ζ = 1": [70, 79, 87, 89, 90, 105, 117, 125, 136, 136, 136, 142, 175, 177, 181, 181, 190, 202, 207, 211, 215, 233, 236, 270, 271, 282, 285, 293, 318, 320, 320, 326, 345, 352, 353, 379, 383, 390, 399, 423, 444, 452, 472, 482, 521, 557, 559, 592, 716, 717, 723, 724, 746, 762, 793, 795, 811, 812, 815, 879]}, "(0, 0, ζ)": {"ζ = 0": [0, 0, 0, 93, 102, 111, 112, 122, 127, 136, 140, 146, 153, 166, 183, 189, 206, 212, 220, 224, 235, 237, 247, 255, 269, 270, 280, 288, 300, 304, 310, 318, 350, 352, 359, 385, 387, 404, 415, 420, 450, 469, 470, 476, 547, 550, 570, 576, 705, 709, 717, 723, 764, 783, 784, 793, 816, 827, 828, 849], "ζ = 1/4*": [44, 53, 93, 99, 105, 110, 122, 127, 128, 138, 143, 152, 154, 162, 169, 183, 201, 210, 216, 224, 225, 231, 250, 252, 257, 267, 273, 288, 304, 309, 324, 325, 341, 341, 359, 370, 383, 407, 420, 431, 446, 456, 474, 488, 544, 559, 569, 575, 702, 711, 718, 731, 765, 784, 784, 793, 815, 825, 827, 845], "ζ = 1/2": [76, 76, 96, 96, 110, 110, 122, 122, 146, 146, 151, 151, 167, 167, 192, 192, 197, 197, 218, 218, 228, 228, 237, 237, 259, 259, 277, 277, 294, 294, 319, 319, 349, 349, 356, 356, 408, 408, 424, 424, 448, 448, 482, 482, 558, 558, 569, 569, 704, 704, 730, 730, 776, 776, 788, 788, 818, 818, 834, 834]}}, "density_of_states": {"bin_width_cm-1": 50, "percent_of_modes": [1, 5, 13, 9, 11, 9, 9, 6, 7, 4, 1, 5, 0, 0, 7, 6, 6, 1]}, "mean_frequency_cm-1": 377, "mean_frequency_by_element_cm-1": {"Zn": 171, "Ge": 296, "O": 473}, "debye_temperature_of_the_mean_frequency_K": 723, "widest_gap_cm-1": 107, "branch_groups": [{"branches": 44, "range_cm-1": [0, 498], "kinetic_energy_percent": {"O": 50, "Zn": 27, "Ge": 22}}, {"branches": 4, "range_cm-1": [521, 592], "kinetic_energy_percent": {"O": 80, "Ge": 19}}, {"branches": 8, "range_cm-1": [699, 804], "kinetic_energy_percent": {"O": 88, "Ge": 12}}, {"branches": 4, "range_cm-1": [811, 879], "kinetic_energy_percent": {"O": 90}}], "zero_point_energy_meV_per_atom": 70.1, "vibrational_free_energy_meV_per_atom": {"50 K": 70, "100 K": 68, "200 K": 59, "298 K": 43, "600 K": -43, "1000 K": -211}, "vibrational_entropy_J_per_K_mol_atoms": {"50 K": 1.2, "100 K": 4.8, "200 K": 12.7, "298 K": 19.4, "600 K": 34.1, "1000 K": 46.1}, "isochoric_heat_capacity_J_per_K_mol_atoms": {"50 K": 2.9, "100 K": 8.0, "200 K": 14.8, "298 K": 18.6, "600 K": 22.8, "1000 K": 24.1}, "isochoric_specific_heat_at_298_K_J_per_g_K": 0.5, "mean_on_site_force_constant_N_per_m": {"Zn": 144, "Ge": 566, "O": 258}, "rms_displacement_along_one_axis_at_298_K_Å": {"Zn": 0.088, "Ge": 0.069, "O": 0.084}, "rms_displacement_along_one_axis_at_0_K_Å": {"Zn": 0.043, "Ge": 0.035, "O": 0.055}, "rms_displacement_by_axis_at_298_K_Å": {"Zn": {"a": 0.099, "b": 0.088, "c": 0.08}, "Ge": {"a": 0.069, "b": 0.072, "c": 0.07}, "O": {"a": 0.086, "b": 0.086, "c": 0.082}}}, "ground_state": {"method": "r²SCAN", "program": "dft", "energy_above_hull_meV_per_atom": 35, "magnetic_order": "none"}, "notes_on_the_results": {"notes": ["The zone's boundary is listed only where a wave doubles the cell. The softest mode there has 40% of its kinetic energy on Ge, 38% on Zn and 22% on O, and moves the atoms mostly along c.", "The remaining notes are on the crystal's structure and ground state.", "The crystal's relaxation moved far from the starting structure.", "Another structure of this formula, one from the Materials Project in space group R-3, lies 19 meV per atom below the crystal."]}, "run_times": {"this_property": ["r²SCAN single point (20 atoms, 96 k-points): 21 s on 4 vCPUs (AMD EPYC).", "r²SCAN single point, 138 runs: from 10 s (20 atoms, 96 k-points) to 32 s (40 atoms, 48 k-points) on 16 vCPUs (AMD EPYC), summing to 47 min.", "r²SCAN DFPT permittivity and Born charges with their ground state (20 atoms, 75 k-points, further k-points of its own for the field's response): 33 s on 16 vCPUs (AMD EPYC).", "phonopy, phonon spectrum and thermal properties from given force constants (20 atoms): 7 s on 4 vCPUs (AMD EPYC).", "phonopy, phonon density of states from given force constants (20 atoms): 4 s on 4 vCPUs (AMD EPYC).", "phonopy, phonon dispersion from given force constants (20 atoms): 2 s on 4 vCPUs (AMD EPYC).", "Together these used 13 vCPU-hours."]}}